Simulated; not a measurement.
{"film": "TiSi2", "face": "C49-TiSi₂(021)", "precursor": "TiBr4", "co_reactants": ["SiH2Cl2"], "about": "A calculated cycle of thermal atomic layer deposition (ALD), in growth on one face of the film itself, so it says nothing of nucleation on another material. Its values are calculated, and use a measurement only where they say so. The precursor and the process may never have been tried, and volatility wasn't calculated. * marks an adsorbed species, (g) a gas and (s) a solid. Formulas show which atoms are joined, and no multiple bonds.", "caveat": "In rev-vdW-DF2's tests of this slab with Cl, CO and an adatom, a finer k-mesh than the energies' moved an energy of adsorption by up to 0.010 eV (0.7%), a wider cell (where the site was the same) by 0.01 eV (0.8%), and more held layers by 0.04 eV (3.3%), where the percentages are of those energies' mean size. By rev-vdW-DF2's static energies this ending would take up more Si even at the film's Si-poor limit, so a lone fragment here binds to a face that would probably be partly covered. The solid TiSi2 of a cycle's reactions is the usual form, against which this one's static energy is -0.015 eV an atom in rev-vdW-DF2. The film is taken to be this form of the crystal, though it may grow in another, or be amorphous.", "series": ["Thermal ALD on C49-TiSi₂(021) with SiH2Cl2, in which the metal's precursor changes", "Thermal ALD on C49-TiSi₂(021) from TiBr4, in which the co-reactant changes", "Thermal ALD from TiBr4 and SiH2Cl2, in which the film or its face changes"], "conditions": "TiBr4 at 10 Pa for 2 s, then SiH2Cl2 at 100 Pa for 10 s, each followed by 5 s in vacuum.", "method": {"slab": "The slab was cut from the crystal at rev-vdW-DF2's lattice (a = 3.537, b = 13.585, c = 3.572 Å), and is 8.6 Å thick, with its lowest 56% of atoms held and Si outermost. In rev-vdW-DF2 it had the lowest surface energy, by only 0.1%, of 34 endings of 9 low-index faces that aren't polar, each in its smallest cell, at chemical potentials midway between those of the film's equilibria with its two neighbouring solids.", "dft": "Plane-wave PAW DFT in our DFT code. Each adsorbed fragment and each step was calculated alone on a slab about 11 to 14 Å wide. Learned potentials proposed poses and paths, and rev-vdW-DF2 gave the structures and the adsorbates' harmonic vibrations. r²SCAN+rVV10, optB88-vdW and RPBE are single points on those. optB88-vdW is close kin to rev-vdW-DF2, so their agreement shows little. RPBE has no dispersion, and can leave a molecule unbound on those structures, which acts as a false barrier to its landing, so its kinetics means little for bulky precursors.", "network": "The steps were listed by rule: the loss of each ligand, the scissions of small fragments, chosen transfers of H and of ligands, and the ways to volatile products. A step outside that list may be faster. A metal complex or silane that any of our cycles doses is taken only in the pose in which it lands, even where a step makes it on the face. Some have a form that is lower by 0.2 to about 2 eV, so such a step can be far too slow.", "rates": "Harmonic transition-state theory, on the adsorbates' own modes less a saddle's lowest, with those under 50 cm⁻¹ raised to that, and ideal gases with their full entropy. There's no tunnelling, and equivalent paths count once. Diffusion and a molecule's landing in its adsorbed state are assumed to have no barrier. An atom joins or leaves a solid, with no barrier, as a bare adatom. On a flat face a lone one usually lies well above the solid, so the last ligand may leave more easily at a real step or island. A metal atom can also do so with one of the face's O, as at a kink, and in a further run with one halogen. Either can give etching, which may or may not be real. Where DFT's layers of a compound film's own elements, or of Al or Zn, gather into islands, atoms also pass straight between those and the solids, which can speed etching as well as growth, though a step's values are a lone adatom's. Other atoms first have to leave theirs.", "simulation": "Our own mean-field rate equations, with 15 sites a nm² and nothing fitted to measurements, ran from the clean face for up to 100 cycles. Residues can go on building up for thousands, so even a growth that isn't marked as still changing may later fall, or stop. By-products never return, one with a metal, Si or B but no C or H leaves no faster than its vapour pressure in that functional allows (where it isn't also a reactant, and the calculated solids and 100 Pa of O2 can make it up; RPBE's is often many powers of ten above the others', and can give false etching), and the face keeps its structure. In a cycle, residues stay on top and block the face, and a solid that their chemical potentials favour is only noted. The precursor was also run by itself, on the steps that all its cycles on this face share, and once more with its metal's carbides, nitrides, oxides and phosphides free to grow and one atomic layer of the film within reach. Any carbon of its own can also become graphite, with no barrier, in a third such run, and in no other. In those three its own O, and its N except on a nitride, are crowded as its other fragments are. No other solid has a surface of its own, so the model can miss the growth of an oxide that ends a real window. The cycles ended sooner only where they repeated exactly, or were very slow to integrate. Any others are marked as still changing if their deposit varied by over 5% plus 0.005 atoms a nm² in the last 30, unless they swing. A swing's mean can depend on the time steps. The metal and each calculated compound of the film's two elements can grow, with no barrier to nucleation or to mixing, though a bare metal atom reaches a compound only through its pure solid, and one atomic layer of the earlier film can react in each cycle, or in the whole of a reactant's run by itself. Many windows rest on that depth. Si or B that nothing takes up stays adsorbed, so its dose limits itself by assumption. Bare foreign adatoms that are under 1e-20 a site name no solid, unless the face also holds islands of them, or bare carbon chains.", "crowding": "A fragment's binding weakens as in DFT's layers of it, or of one with the same two or more atoms other than H, and steeply beyond the densest, which a small cell can make too sharp for a large ligand. Any other, and NH3, is raised by the layer's spreading pressure times its van der Waals footprint, and if it's volatile by at most its binding. Any attraction in DFT's layers is left out, unless single atoms gather into islands. A gas with a calculated vapour pressure counts as volatile above 1e-4 Pa, a sharp switch that can itself start or stop the growth. Only this cycle's own layers lend their curves, so another cycle on this face may crowd the same fragment differently. A molecule that may lie on top of the layer takes almost no room, so one that evaporates slowly can pile up past a layer. A metal complex's saddle is raised as its reactants are, and any other by the mean of its two sides. There are no hydrogen bonds between unlike species, so NH3 and H2O are hindered too much. In 5678 of our rev-vdW-DF2 calculations of a fragment or a saddle in a layer of another, made after this rule was chosen, the mean rise was 0.52 eV, and 0.80 eV by this rule, whose mean error was 0.50 eV (77% of the rises' mean size). 40% of those layers were of O, CO, Cl or F, and 75% on pure metals. A full layer can jam, since a step's products need their whole size in it, which can give a false lack of growth. Growth can be very sensitive to those sizes: making one residue 7% smaller cut one cycle's a hundredfold, and giving fragments that differ only in H their own sizes, in place of one, moved some onsets by over 200 K, in several functionals alike. The model also assumes that H crowds only H, that bare metal atoms crowd only each other, that a co-reactant's own O, N, halogen, Si, B, Al or Zn species crowd only each other (but for O beside a halide or oxide precursor), and that all the rest crowd each other. In DFT's layers those groups do crowd each other. The assumption stands in for a real layer's defects and for reactions on top of it, so the groups' amounts can add up to more than a real face holds. One further run has a single group."}, "checks_against_measurements": ["This model missed our pass mark against published processes (70% of each outcome right, and temperatures within 50 K, better than guessing their median and 75% in order). So did an earlier version, whose cases guided its changes. It ran at its own doses, on flat faces, and is fitted to no case, but wasn't built blind to any. Growth counted, self-limited or not, at any temperature that the paper tried, unless one foreign solid stayed favoured. The figures are rev-vdW-DF2's. Its new cases are too few for a pass. Of 6 processes that grew the metal, it grew it in 3, but all of those are just old cases with one more dose. In 6 that grew an oxide or a nitride, it grew no metal, but nothing else either. For 7 precursors, its temperatures of decomposition were a mean 219 K from the published ones (42% of the absolute temperature; +162 K with its sign), or 120 K (23%; +40 K) if their carbon can become graphite, against 85 K for guessing their median. Many of the published ones are only upper bounds, and one is disputed. On the old cases, which are no test of the changes, it grew the metal in 19 of the 24 that did (RPBE in 4, and rev-vdW-DF2 in 2 if every adsorbate crowds every other), and wrongly in 3 of the 11 that didn't. It was off by 78 K (16%; +58 K) in 18 lowest reported temperatures of growth, against 47 K for guessing, and by 267 K (50%; +255 K) in 8 of decomposition, or 126 K (24%; +37 K) with graphite, against 86 K. Temperatures outside 50 to 650 °C count as those ends, and without graphite 9 of the 15 precursors didn't decompose below 650 °C. Most of the processes that grew the metal burn the ligands of Ru, Rh or Ir, and none confirms the model's growth from a chloride, or of a silicide or an aluminide.", "The model also missed our pass mark on published processes for Co, Cu, Ni, Pt, W and four nitrides, with no silicide or aluminide among them. They were listed beforehand, but the model was then changed after runs on closely related cycles, and a few weren't calculated. In rev-vdW-DF2 it grew the metal in 13 of 15 that did (7 if every adsorbate crowds every other, and 4 in RPBE), though two of those were only a Cu precursor's own decomposition. The count stayed at 13 until more of nitrogen's steps were added, which made it 14, but that came after these results had been seen, so the gain is no test. It grew the metal in just 2 of 12 more that had been set aside as poorer tests. It grew a conducting nitride in 2 of 10 that did, and only from 450 °C. Of 28 that gave an oxide, another nitride or nothing, it wrongly grew the conductor in 11 (4 with that crowding), and nothing in 14. With O₂ or O₃ as the only co-reactant, all 12 processes of Co, Cu, Ni and W really gave oxides, but it gave the metal in 7. It was off by a mean 122 K (23% of the absolute temperature; +89 K with its sign) in 11 lowest reported temperatures of growth, most of all on the nitrides, against 79 K for guessing their median. In 11 temperatures of decomposition, many only bounds and none on Cu or Ni, it was off by 264 K (51%; +264 K), or 135 K (26%; +84 K) with graphite, against 66 K. Those figures count as 650 °C the 2 that didn't grow below that, and the 7 that didn't decompose (1 with graphite).", "Against the tabulated enthalpies of 26 whole reactions of 12 precursors (halides, carbonyls and RuO₄), for each molecule of precursor, the mean absolute error was 1.57 eV (47% of the mean size) in rev-vdW-DF2, 1.59 (47%) in r²SCAN+rVV10, 1.94 (57%) in optB88-vdW and 1.76 (52%) in RPBE. Every one was too far uphill in every method, so the methods' spread doesn't show this error. VASP repeated three of them in all but RPBE, and was a further 0.05 to 0.36 eV uphill (2% to 13% of the error). In rev-vdW-DF2, 93 differences between them of over 0.3 eV (5.1 on average) were 15% off, and 95% had the right sign. So rev-vdW-DF2 missed our pass mark (0.5 eV and 15%). For 3 that burn two precursors' ligands, the mean absolute error was 5.53 eV (8.9% of the mean size) in rev-vdW-DF2, 4.46 (7.1%) in r²SCAN+rVV10, 5.67 (9.1%) in optB88-vdW and 4.88 (7.8%) in RPBE. So rev-vdW-DF2 missed our pass mark (the same).", "Against 15 barriers of small molecules on Ru, Rh, Ir and NiAl, derived from measurements (three are those of functionals that match molecular beams, one of them RPBE), the mean absolute error was 0.41 eV (46% of the mean size) in rev-vdW-DF2, 0.50 (55%) in r²SCAN+rVV10, 0.35 (39%) in optB88-vdW and 0.16 (18%) in RPBE. On average rev-vdW-DF2 put the 7 from the gas 0.56 eV (77%) too low, the 5 splittings on the surface 0.29 eV (31%) too low and the 3 recombinations 0.28 eV (22%) too high. In rev-vdW-DF2, 29 differences between them of over 0.2 eV (0.87 on average) were 58% off, and 86% had the right sign. So rev-vdW-DF2 missed our pass mark (0.2 eV and 25%, with differences under 50% off and 85% right in sign). RPBE met it. Trends between faces are barely tested. No measured case had a halogen, a precursor or a large ligand, or was on Mo or a silicide.", "Against 9 binding energies of H, O and small molecules on Ru, Rh and Ir, derived from measurements, the mean absolute error was 0.33 eV (29% of the mean size) in rev-vdW-DF2, 0.49 (43%) in r²SCAN+rVV10, 0.33 (29%) in optB88-vdW and 0.29 (25%) in RPBE. In rev-vdW-DF2, all of them were too strong. RPBE's error is mostly that of NH₃ and two alkanes, which it binds too weakly or not at all. In rev-vdW-DF2, 7 differences between them of over 0.2 eV (0.61 on average) were 25% off, and 100% had the right sign. So rev-vdW-DF2 missed our pass mark (0.2 eV and 25%, with differences under 50% off and 85% right in sign). Trends between faces are barely tested. No measured case had a halogen, a precursor or a large ligand, or was on Mo or a compound."], "this_network": {"fragments": 48, "steps": {"with a saddle": 57, "with no saddle on their lowest proposed path": 5, "with an estimated top": 4, "dropped, since a fragment of theirs falls apart by itself": 2}, "layers": 8}, "how_steps_are_given": "Each functional's list is the reaction energy and the barrier (electronic, in eV), and log10 of the rate constant per second at 200, 300 and 400 °C. All are for the bare face, and count from reactants that lie apart, so crowding changes them. A rate is the constant times each reactant's coverage, and a landing's is for one site at its dose's pressure. The bonds and the prefactor are rev-vdW-DF2's, and the prefactor goes with the electronic barrier at 300 °C. The lists of fastest steps rank only scissions, chosen transfers and desorption, and not additions or most other reverse steps, which may be faster.", "cycle": {"simulation": "rev-vdW-DF2's at 400 °C", "outcome": "no growth of TiSi2", "route": "A closed route for one unit of film, which doesn't run at any useful rate. It's pieced together from the commonest steps in any of that simulation's cycles, with a preference for taking up a co-reactant and for ordinary by-products.", "net": {"reaction": "TiBr4(g) + 4 SiH2Cl2(g) → TiSi2(s) + 2 SiBr2(g) + 8 HCl(g)", "electronic energy, and free energy at 200, 300 and 400 °C with each gas at 1 bar, in eV": {"rev-vdW-DF2": [8.73, 5.39, 4.75, 4.1], "r²SCAN+rVV10": [9.9, 6.57, 5.92, 5.27], "optB88-vdW": [9.51, 6.18, 5.53, 4.88], "RPBE": [8.62, 5.29, 4.64, 3.99]}, "agreement": "The functionals agree on the sign at 300 °C, where they differ by up to 1.28 eV, or 25% of its mean size.", "by_other_methods": {"about": "Enthalpy at 298 K, partly from measurement. The gases and the solid's free atoms are in each method, in Gaussians, with rev-vdW-DF2's vibrations. The atoms condense by their elements' measured enthalpies of sublimation (CRC Handbook, 2000), and a compound forms from its elements in rev-vdW-DF2. It has no spin–orbit coupling, whose lowering of a heavy atom would put deposition further downhill. No rate or simulation uses it. Against the tabulated enthalpies of 12 reductions of gaseous halides and oxides by H₂, the mean absolute error was 0.46 eV (20% of the mean size) in ωB97M-V, 0.55 (23%) in ωB97M(2) and 0.35 (15%) in CCSD(T). So ωB97M-V missed our pass mark (0.5 eV and 15%). On the 26 reactions by which the slabs' methods were checked, the mean absolute error was 0.72 eV (21% of the mean size) in ωB97M-V, 0.85 (25%) in ωB97M(2) and 0.32 (9.4%) in CCSD(T). On the 3 that burn ligands, the mean absolute error was 1.68 eV (2.7% of the mean size) in ωB97M-V, 1.68 (2.7%) in ωB97M(2) and 0.32 (2.1%) in CCSD(T) (on the 1 that gave a value). No scored case had Rh or Ir.", "enthalpy_at_25_°C_eV": {"CCSD(T)": 8.37, "ωB97M-V": 7.84, "ωB97M(2)": 8.49}}}, "doses": [{"dose": "TiBr4", "sum": "TiBr4(g) + 4 Si* → TiSi2(s) + 2 SiBr2(g)", "steps": [{"step": "TiBr4(g) → TiBr4*", "rev-vdW-DF2": [-0.54, 0.0, 3.6, 3.6, 3.5], "r²SCAN+rVV10": [-0.53, 0.0, 3.6, 3.6, 3.5], "optB88-vdW": [-0.66, 0.0, 3.6, 3.6, 3.5], "RPBE": [0.25, 0.25, -3.3, -2.5, -2.0]}, {"step": "TiBr4* → TiBr3* + Br*", "note": "Its top is the highest of several saddles.", "rev-vdW-DF2": [-1.57, 0.06, 11.7, 11.8, 11.9], "r²SCAN+rVV10": [-1.75, 0.05, 11.8, 11.9, 11.9], "optB88-vdW": [-1.42, 0.07, 11.6, 11.8, 11.8], "RPBE": [-0.56, 0.31, 9.1, 9.6, 10.0], "bonds_at_the_saddle": "Ti–Br 2.37 Å", "log10_prefactor": 12.3}, {"step": "TiBr3* → TiBr2* + Br*", "rev-vdW-DF2": [-0.2, 0.49, 7.9, 8.8, 9.4], "r²SCAN+rVV10": [-0.24, 0.59, 6.8, 7.9, 8.7], "optB88-vdW": [-0.06, 0.59, 6.9, 8.0, 8.7], "RPBE": [-0.42, 0.17, 11.4, 11.7, 11.9], "bonds_at_the_saddle": "Ti–Br 3.22 Å", "log10_prefactor": 13.1}, {"step": "TiBr2* → TiBr* + Br*", "rev-vdW-DF2": [-0.33, 0.28, 9.4, 9.9, 10.3], "r²SCAN+rVV10": [-0.36, 0.19, 10.4, 10.8, 11.0], "optB88-vdW": [-0.31, 0.25, 9.8, 10.2, 10.5], "RPBE": [-0.35, 0.02, 12.2, 12.2, 12.2], "bonds_at_the_saddle": "Ti–Br 3.42 Å", "log10_prefactor": 12.4}, {"step": "TiBr* → Ti* + Br*", "rev-vdW-DF2": [0.62, 1.03, 1.2, 3.1, 4.5], "r²SCAN+rVV10": [0.61, 1.15, -0.1, 2.0, 3.5], "optB88-vdW": [0.7, 1.04, 1.1, 3.1, 4.4], "RPBE": [0.83, 1.34, -2.1, 0.3, 2.1], "bonds_at_the_saddle": "Ti–Br 2.99 Å", "log10_prefactor": 12.2}, {"step": "Br* + Si* → SiBr*", "times": "2", "rev-vdW-DF2": [0.23, 0.78, 4.1, 5.5, 6.5], "r²SCAN+rVV10": [0.28, 0.92, 2.6, 4.3, 5.5], "optB88-vdW": [0.28, 0.86, 3.3, 4.9, 6.0], "RPBE": [-0.01, 0.61, 5.9, 7.0, 7.8], "bonds_at_the_saddle": "Si–Br 2.79 Å", "log10_prefactor": 12.4}, {"step": "SiBr* + Br* → SiBr2*", "times": "2", "rev-vdW-DF2": [0.82, 1.05, 1.5, 3.5, 4.8], "r²SCAN+rVV10": [0.84, 1.22, -0.3, 2.0, 3.6], "optB88-vdW": [0.7, 0.91, 3.0, 4.7, 5.9], "RPBE": [0.67, 1.14, 0.5, 2.7, 4.1], "bonds_at_the_saddle": "Si–Br 2.73 Å", "log10_prefactor": 12.7}, {"step": "SiBr2* → SiBr2(g)", "times": "2", "rev-vdW-DF2": [2.17, 2.17, -5.1, -1.2, 1.4], "r²SCAN+rVV10": [2.56, 2.56, -9.2, -4.6, -1.5], "optB88-vdW": [2.13, 2.13, -4.6, -0.9, 1.7], "RPBE": [1.46, 1.46, 2.5, 5.0, 6.7], "log10_prefactor": 17.9}, {"step": "Ti* → Ti(s)", "reaction_energy_eV": {"rev-vdW-DF2": 0.47, "r²SCAN+rVV10": 0.6, "optB88-vdW": 0.43, "RPBE": 0.49}}, {"step": "1/2 Ti(s) + Si* → 1/2 TiSi2(s)", "times": "2", "reaction_energy_eV": {"rev-vdW-DF2": -0.81, "r²SCAN+rVV10": -0.82, "optB88-vdW": -0.71, "RPBE": -0.78}}]}, {"dose": "SiH2Cl2", "sum": "4 SiH2Cl2(g) → 8 HCl(g) + 4 Si*", "steps": [{"step": "SiH2Cl2(g) → SiH2Cl2*", "times": "4", "rev-vdW-DF2": [-0.33, 0.0, 4.9, 4.8, 4.6], "r²SCAN+rVV10": [-0.33, 0.0, 4.9, 4.9, 4.6], "optB88-vdW": [-0.41, 0.0, 4.9, 4.9, 4.8], "RPBE": [0.16, 0.16, 0.0, 0.5, 0.9]}, {"step": "SiH2Cl2* → SiHCl2* + H*", "times": "4", "note": "Its lowest proposed path had no saddle. Any further barrier is the height of a pose on that path over the lowest one.", "rev-vdW-DF2": [-1.03, 0.04, 12.2, 12.4, 12.4], "r²SCAN+rVV10": [-1.17, 0.05, 12.1, 12.2, 12.3], "optB88-vdW": [-0.89, 0.09, 11.7, 11.9, 12.0], "RPBE": [-0.62, 0.23, 10.2, 10.6, 11.0], "log10_prefactor": 12.7}, {"step": "SiHCl2* → SiCl2* + H*", "times": "4", "rev-vdW-DF2": [-0.21, 0.46, 8.7, 9.5, 10.0], "r²SCAN+rVV10": [-0.31, 0.57, 7.6, 8.5, 9.2], "optB88-vdW": [-0.16, 0.48, 8.5, 9.3, 9.9], "RPBE": [-0.25, 0.52, 8.2, 9.0, 9.6], "bonds_at_the_saddle": "Si–H 2.22 Å", "log10_prefactor": 13.6}, {"step": "SiCl2* → SiCl* + Cl*", "times": "4", "rev-vdW-DF2": [-0.72, 0.4, 8.2, 9.0, 9.5], "r²SCAN+rVV10": [-0.73, 0.6, 6.2, 7.3, 8.0], "optB88-vdW": [-0.6, 0.45, 7.7, 8.5, 9.1], "RPBE": [-0.56, 0.66, 5.4, 6.7, 7.5], "bonds_at_the_saddle": "Si–Cl 2.38 Å", "log10_prefactor": 12.5}, {"step": "SiCl* → Cl* + Si*", "times": "4", "rev-vdW-DF2": [-0.18, 0.71, 5.0, 6.3, 7.2], "r²SCAN+rVV10": [-0.22, 0.82, 3.9, 5.4, 6.4], "optB88-vdW": [-0.23, 0.74, 4.7, 6.0, 7.0], "RPBE": [0.05, 0.78, 4.3, 5.7, 6.7], "bonds_at_the_saddle": "Si–Cl 2.57 Å", "log10_prefactor": 12.6}, {"step": "Cl* + H* → HCl*", "times": "8", "rev-vdW-DF2": [1.66, 1.71, -4.5, -1.3, 0.9], "r²SCAN+rVV10": [1.87, 1.92, -6.7, -3.1, -0.7], "optB88-vdW": [1.63, 1.7, -4.3, -1.2, 1.0], "RPBE": [1.31, 1.49, -2.0, 0.7, 2.6], "bonds_at_the_saddle": "Cl–H 1.43 Å", "log10_prefactor": 13.7}, {"step": "HCl* → HCl(g)", "times": "8", "rev-vdW-DF2": [0.25, 0.25, 11.9, 12.2, 12.4], "r²SCAN+rVV10": [0.24, 0.24, 11.9, 12.2, 12.4], "optB88-vdW": [0.28, 0.28, 11.5, 11.9, 12.2], "RPBE": [0.01, 0.01, 13.0, 13.1, 13.1], "log10_prefactor": 14.4}]}]}, "competing_reactions": {"fastest_steps_of_each_reactant_and_ligand": {"TiBr4*": [{"step": "TiBr4* → TiBr4(g)", "rev-vdW-DF2": [0.54, 0.54, 11.5, 12.3, 12.8], "r²SCAN+rVV10": [0.53, 0.53, 11.5, 12.3, 12.8], "optB88-vdW": [0.66, 0.66, 10.1, 11.2, 11.9], "RPBE": [-0.25, 0.0, 13.0, 13.1, 13.1], "log10_prefactor": 17.0}, {"step": "TiBr4* → TiBr3* + Br*", "values": "as above"}, {"step": "TiBr4* + Si* → TiBr3* + SiBr*", "note": "Its top isn't a converged saddle, but is held where a learned potential's was.", "rev-vdW-DF2": [-1.34, 0.16, 10.3, 10.6, 10.8], "r²SCAN+rVV10": [-1.47, 0.2, 9.9, 10.3, 10.5], "optB88-vdW": [-1.14, 0.27, 9.2, 9.7, 10.0], "RPBE": [-0.56, 0.27, 9.1, 9.7, 10.0], "log10_prefactor": 12.1}], "SiH2Cl2*": [{"step": "SiH2Cl2* → SiH2Cl2(g)", "rev-vdW-DF2": [0.33, 0.33, 12.7, 13.1, 13.1], "r²SCAN+rVV10": [0.33, 0.33, 12.7, 13.1, 13.1], "optB88-vdW": [0.41, 0.41, 11.8, 12.4, 12.7], "RPBE": [-0.16, 0.0, 13.0, 13.1, 13.1], "log10_prefactor": 15.9}, {"step": "SiH2Cl2* → SiHCl2* + H*", "values": "as above"}, {"step": "SiH2Cl2* → SiH2Cl* + Cl*", "note": "Its top is the highest of several saddles.", "rev-vdW-DF2": [-1.32, 0.3, 8.7, 9.2, 9.5], "r²SCAN+rVV10": [-1.44, 0.41, 7.5, 8.2, 8.7], "optB88-vdW": [-1.19, 0.47, 7.0, 7.8, 8.3], "RPBE": [-0.82, 0.83, 3.1, 4.6, 5.6], "bonds_at_the_saddle": "Cl–Si 2.56 Å", "log10_prefactor": 11.8}]}, "the_precursor_alone": {"about": "One dose and purge of the precursor on the clean face at 400 °C, in rev-vdW-DF2's simulation.", "gases_given_off_less_taken_up_per_nm2": {"TiBr4(g)": -1.8, "TiBr3(g)": 1.2, "SiBr2(g)": 0.012}, "left_on_each_nm2": {"Si*": 3.8, "Br*": 3.5, "TiBr*": 0.15}, "one_of_its_routes": "TiBr4(g) → TiBr3(g) + Br*", "steps": [{"step": "TiBr4(g) → TiBr4*", "values": "as above"}, {"step": "TiBr4* → TiBr3* + Br*", "values": "as above"}, {"step": "TiBr3* → TiBr3(g)", "rev-vdW-DF2": [2.66, 2.66, -8.8, -4.1, -0.8], "r²SCAN+rVV10": [2.61, 2.61, -8.3, -3.6, -0.4], "optB88-vdW": [2.64, 2.64, -8.6, -3.9, -0.7], "RPBE": [1.04, 1.04, 8.5, 10.2, 11.4], "log10_prefactor": 19.3}]}, "by_thermodynamics": {"about": "Each reactant's most favourable overall reaction by itself or with the film, whatever its rate, among the calculated solids and this network's gases, by rev-vdW-DF2's free energy at 300 °C.", "TiBr4": "none", "SiH2Cl2": {"reaction": "1/2 TiSi2(s) + SiH2Cl2(g) → 2 Si(s) + 1/2 TiCl4(g) + H2(g)", "electronic energy, and free energy at 200, 300 and 400 °C with each gas at 1 bar, in eV": {"rev-vdW-DF2": [-0.24, -0.46, -0.5, -0.54], "r²SCAN+rVV10": [-0.2, -0.42, -0.46, -0.5], "optB88-vdW": [-0.43, -0.65, -0.69, -0.73], "RPBE": [-0.13, -0.35, -0.39, -0.43]}, "agreement": "The functionals agree on the sign at 300 °C, where they differ by up to 0.30 eV, or 59% of its mean size."}}, "decomposition_in_the_gas": {"method": "Single points in Gaussian bases in our DFT code, on PBE0-D3(BJ) structures, for the single steps that a search with the learned potential OrbMol-v2 found likeliest. Saddles have transition-state theory's rates, and bonds that break without one a ceiling, from rejoining at every collision. The rates are for 10 Pa of the vapour in 100 Pa of N2, and are forward ones alone, so less is lost where the products rejoin. Surfaces, chains and routes of several steps aren't counted, and can be far faster. Against 5 measured rates of silanes' and aluminium alkyls' eliminations at high pressure, the rates were off by a mean factor of 18.1 in ωB97M-V, 19.8 in PBE0-D3(BJ) and 86.0 in r²SCAN-D4. As free-energy barriers, in ωB97M-V, 8 differences between them of over 0.2 eV (0.68 on average) were 29% off, and 100% had the right sign. So ωB97M-V missed our pass mark (tenfold, with differences under 50% off and 85% right in sign). No transition metal's rate was checked, nor the slowing at low pressure. These rates aren't in the simulation.", "TiBr4": {"fastest_at_400_°C": "TiBr4 → TiBr3 + Br", "doubts": ["Some of these results are doubtful; see the notes after them."], "log10 of a ceiling on the calculated channels' forward rate per second at 200, 300 and 400 °C": {"ωB97M-V": [-13.8, -9.1, -5.9], "PBE0-D3(BJ)": [-16.9, -11.6, -7.9], "r²SCAN-D4": [-20.5, -14.4, -10.3], "ωB97M(2)": [-18.9, -13.2, -9.3], "CCSD(T)": [-18.2, -12.6, -8.8]}, "notes_on_the_results": {"doubts": ["ωB97M-V's energy of TiBr4 → TiBr3 + Br is 44 kJ/mol below CCSD(T)'s 334 (both electronic), so the main value is unsure."]}}, "SiH2Cl2": {"fastest_at_400_°C": "SiH2Cl2 → SiHCl + HCl", "log10 of the calculated channels' forward rate per second at 200, 300 and 400 °C": {"ωB97M-V": [-18.9, -13.3, -9.4], "PBE0-D3(BJ)": [-17.4, -12.1, -8.4], "r²SCAN-D4": [-18.2, -12.7, -8.9], "ωB97M(2)": [-19.7, -14.0, -10.0], "CCSD(T)": [-19.3, -13.6, -9.7]}}}}, "simulated_growth": {"about": "Simulated every 25 °C. Growth is the metal's atoms a nm² in the last cycle, and counts from 0.15. It's unlimited, as in chemical vapour deposition, if it's over 30 or if a dose of the precursor by itself still deposits over a quarter as much after 200 to 1,900 s of it, on the shared steps, which lack any traps or routes that this cycle's add. That deposit may then still be changing, by tenfold or more. What one reactant deposits otherwise is named at about that share, and etching is a net loss of the metal. Such rates assume an endless supply of gas. Self-limited growth needn't be saturated, since the cycle may clear the residues that stop a reactant by itself. A window is where growth is self-limited, the metal's share of the deposit is within 9 at.% of the film's, the precursor doesn't go on depositing with its residues, and no foreign solid is named. One is named only if it's favoured at the end of every dose (in unlimited growth, of the precursor's), among the elements and the incomplete set of compounds, nearly all binary, that were calculated. The face also has to hold over one atom a nm² of each of its foreign elements, even if only in whole ligands, so a solid may be favoured within a window too. Of several, the one that gains most for each of its atoms is named, though another may be more stable. All four functionals put every checked deposition from a halide, a carbonyl or RuO4 too far uphill, by about half of its enthalpy's mean size, so a lack of growth, or etching, may be false even where they agree.", "rev-vdW-DF2": {"outcomes": {"50 to 175 °C": "no growth of TiSi2, with solid TiCl3 favoured", "200 to 425 °C": "no growth of TiSi2", "450 to 575 °C": "etching", "600 to 650 °C": "etching; a dose converts or removes nearly all of the main solid within reach, so the amounts may depend on that assumed depth"}, "°C": [100, 150, 200, 250, 300, 350, 400], "Ti in a cycle": [0, 0, 0, 0, 0, 0.012, 0], "Si in a cycle": [0, 0, 0, 0, 0, 0.023, 0], "Ti from the precursor alone": [0.011, 0, 0, 0, -0.0072, -0.012, "etches all within reach"], "still_changing_in_the_last_cycle": "100 °C", "at_400_°C_where_the_cycles_give_no_growth": {"left_on_each_nm2": {"Si*": 13, "Br*": 3.6, "SiBr*": 0.07}, "most_limiting_step": "Cl* + H* → HCl*, in the dose and purge of SiH2Cl2. Its barrier on the bare face is 1.71 eV. Made ten times faster both ways, it raises the growth a few cycles later from 0.0015 to 0.16, the most of 25 tried that pile up no residue. Over the last 20 of 200 more cycles the mean growth is 0.16 with that haste, and 0.0015 without."}}, "r²SCAN+rVV10": {"outcomes": {"50 to 250 °C": "no growth of TiSi2, with solid TiCl3 favoured", "275 to 375 °C": "no growth of TiSi2", "400 to 650 °C": "etching"}, "°C": [100, 150, 200, 250, 300, 350, 400], "Ti in a cycle": [0, 0, 0, 0, -0.019, -0.085, -0.22], "Si in a cycle": [0, 0, 0, 0, -0.039, -0.17, -0.44], "Ti from the precursor alone": [0, 0.012, 0, -0.019, -0.022, "etches all within reach", "etches all within reach"], "still_changing_in_the_last_cycle": "300 °C", "at_375_°C_where_the_cycles_give_no_growth": {"left_on_each_nm2": {"Si*": 9.1, "Br*": 4.8, "SiBr*": 1.8, "Cl*": 0.12}}}, "optB88-vdW": {"outcomes": {"50 to 200 °C": "no growth of TiSi2, with solid TiCl3 favoured", "225 to 400 °C": "no growth of TiSi2", "425 to 500 °C": "etching", "525 to 650 °C": "etching; a dose converts or removes nearly all of the main solid within reach, so the amounts may depend on that assumed depth"}, "°C": [100, 150, 200, 250, 300, 350, 400], "Ti in a cycle": [0, 0, 0, 0, 0, -0.018, -0.14], "Si in a cycle": [0.0069, 0, -0.0066, 0, 0, -0.037, -0.29], "Ti from the precursor alone": [0, 0, 0, 0, -0.012, "etches all within reach", "etches all within reach"], "at_400_°C_where_the_cycles_give_no_growth": {"left_on_each_nm2": {"Si*": 13, "Br*": 2.8}}}, "RPBE": {"outcomes": {"50 to 650 °C": "no growth of TiSi2"}, "°C": [100, 150, 200, 250, 300, 350, 400], "Ti in a cycle": [0, 0, 0, 0, 0, 0, 0], "Si in a cycle": [0, 0, 0, 0, 0, 0, 0], "Ti from the precursor alone": [0, 0, 0, 0, 0, 0, 0], "at_400_°C_where_the_cycles_give_no_growth": {"left_on_each_nm2": {"Si*": 3.8}}}, "rev-vdW-DF2, if every adsorbate crowds every other": {"50 to 150 °C": "no growth of TiSi2", "175 °C": "no growth of TiSi2, with solid TiCl3 favoured", "200 to 475 °C": "no growth of TiSi2", "500 to 650 °C": "etching"}, "rev-vdW-DF2, if a metal atom can join or leave the film with one halogen, as at a kink": {"50 to 175 °C": "no growth of TiSi2, with solid TiCl3 favoured", "200 to 425 °C": "no growth of TiSi2", "450 to 575 °C": "etching", "600 to 650 °C": "etching; a dose converts or removes nearly all of the main solid within reach, so the amounts may depend on that assumed depth"}}, "one_simulated_cycle": {"about": "Cycle 5 of rev-vdW-DF2's simulation at 400 °C, on each nm². Only the largest amounts are given.", "doses": [{"dose": "TiBr4", "gases_given_off_less_taken_up": {"SiBr2(g)": 2.3, "TiBr4(g)": -1.5, "TiBr3(g)": 0.29}, "left_after_its_purge": {"Si*": 7.8, "Br*": 4.1, "SiBr*": 0.29}, "change_in_solids": {"TiSi2(s)": 1.2}}, {"dose": "SiH2Cl2", "gases_given_off_less_taken_up": {"SiH2Cl2(g)": -390, "H2(g)": 390, "SiCl2(g)": 380, "TiCl4(g)": 1.2, "SiBr2(g)": 0.26, "HCl(g)": 0.17, "HBr(g)": 0.14}, "left_after_its_purge": {"Si*": 13, "Br*": 3.6, "SiBr*": 0.07}, "change_in_solids": {"TiSi2(s)": -1.2}}]}, "simulated_window_up_to_400_°C": {"rev-vdW-DF2": "none", "r²SCAN+rVV10": "none", "optB88-vdW": "none", "RPBE": "none", "agreement": "No functional has one.", "rev-vdW-DF2, if every adsorbate crowds every other": "none", "rev-vdW-DF2, if a metal atom can join or leave the film with one halogen, as at a kink": "none"}}